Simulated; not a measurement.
{"formula": "La4CoCu3", "space_group": "Pmm2", "property": "a calculation that gave no result", "of": {"calculation": "small strains"}, "method": {"name": "small strains, for the crystal as relaxed in r²SCAN", "program": "The DFT code for the ground state"}, "notes": ["The remaining notes are on the crystal's structure and ground state.", "r²SCAN puts the magnetic metals Cr, Fe and Co too low in energy beside many of their compounds, so one that has been made can seem unstable, most of all where that element is among its competing phases.", "r²SCAN can give a metal moments that are too large, or that the real one lacks, and can choose the wrong order."], "structure": {"cell": {"a": 3.929, "b": 4.6, "c": 10.832}, "sites": [["La", "1a", 0, 0, 0], ["La", "1b", 0, 0.5, 0.29], ["La", "1c", 0.5, 0, 0.5214], ["La", "1d", 0.5, 0.5, 0.7904], ["Co", "1a", 0, 0, 0.7297], ["Cu", "1b", 0, 0.5, 0.5874], ["Cu", "1c", 0.5, 0, 0.2098], ["Cu", "1d", 0.5, 0.5, 0.0859]], "relaxed_in": "r²SCAN", "starting_structure": "a calculated one from the Alexandria database"}, "ground_state": {"method": "r²SCAN", "program": "dft", "energy_above_hull_meV_per_atom": 55, "magnetic_order": "ferrimagnetic"}, "notes_on_the_results": {"notes": ["A strained cell's calculation didn't finish.", "The remaining notes are on the crystal's structure and ground state.", "Against the structure on which the magnetic orders were first compared, the lowest one's relaxation shifts atoms by up to 0.07 Å."]}, "run_times": {"this_calculation": ["r²SCAN relaxation in a fixed cell for the elastic constants, 6 runs (16 atoms, 630 k-points, spin-polarised): from 8.5 min (6 steps) to 18 min (7 steps) on 16 vCPUs (AMD EPYC), summing to 76 min.", "r²SCAN relaxation in a fixed cell for the elastic constants, with its SCF unconverged, 6 runs (16 atoms, 630 k-points, spin-polarised): 22 to 70 min each on 16 vCPUs (AMD EPYC), summing to 4.4 h.", "r²SCAN relaxation in a fixed cell for the elastic constants, 4 runs (16 atoms, 630 k-points, spin-polarised): from 51 min (7 steps) to 70 min (6 steps) on 16 vCPUs (AMD EPYC), summing to 4.1 h.", "r²SCAN relaxation in a fixed cell for the elastic constants, unfinished (16 atoms, 630 k-points, spin-polarised): 5.0 h on 16 vCPUs (AMD EPYC).", "Together these used 236 vCPU-hours."]}}